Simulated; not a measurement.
{"formula": "Tl3Co(NO2)6", "space_group": "Fm-3", "property": "band gap", "method": {"name": "HSE06, without phonons or spin–orbit coupling, but for the values that name the coupling", "program": "dft", "known_error": "In our tests on eight compounds of Cr, Fe, Co or Ni without moments, HSE06's gap was always wider than the measured one, by 0.5 to 2.3 eV, about as much as it lay above plain r²SCAN's."}, "notes": ["If this gap lies between the filled and the empty d levels of Co, HSE06 may overstate it, since in pyrite it sets such levels over 1 eV farther apart than GW does (Zhang and Jiang, 2021, Front. Chem. 9, 747972).", "HSE06's band edges were sought on its k-mesh, at points where the ground state's bands lie at or near their edges, and where its own levels pointed to a narrower gap. So a place that symmetry doesn't fix is usually taken from those bands, and is only rough.", "The change that spin–orbit coupling makes to the gap is from HSE06 made self-consistent with it.", "Coordinates of k are in the reciprocal axes of the conventional cell."], "values": {"band_gap_eV": 2.91, "gap_type": "indirect", "valence_top_at": "L", "conduction_bottom_at": "Γ", "least_direct_gap_eV": 3.08, "least_direct_gap_at": "near k = (0.39, 0.39, 0.28)", "band_gap_with_spin_orbit_eV": 2.64, "least_direct_gap_with_spin_orbit_eV": 2.94}, "structure": {"cell": {"a": 10.713}, "sites": [["Tl", "4a", 0, 0, 0], ["Tl", "8c", 0.25, 0.25, 0.25], ["Co", "4b", 0.5, 0.5, 0.5], ["N", "24e", 0.3184, 0, 0], ["O", "48h", 0, 0.0999, 0.2607]], "relaxed_in": "r²SCAN+U (U = 2.3 eV on Co)", "starting_structure": "a calculated one from the Materials Cloud three-dimensional crystals database, as copied in the data set Massive Atomic Diversity"}, "ground_state": {"method": "r²SCAN+U", "program": "dft", "energy_above_hull_meV_per_atom": 97, "band_gap_eV": 1.88, "band_gap_with_spin_orbit_eV": 1.65, "magnetic_order": "none"}, "run_times": {"this_property": ["HSE06 single point with band energies, 2 runs (22 atoms, 3×3×3 k-mesh): 50 s (bands at 2 k-points) and 77 s (bands at 3 k-points) on 16 vCPUs (AMD EPYC).", "r²SCAN single point, 2 runs (22 atoms): 7 s (3×3×3 k-mesh) and 11 s (5×5×5 k-mesh) on 4 vCPUs (AMD EPYC).", "r²SCAN single point with band energies, 4 runs (22 atoms, 3×3×3 k-mesh): from 11 s (bands at 8 k-points) to 20 s (bands at 30 k-points) on 4 vCPUs (AMD EPYC), summing to 62 s.", "r²SCAN+SOC single point with band energies (22 atoms, 3×3×3 k-mesh, with a search for the band edges): 3.4 min on 16 vCPUs (AMD EPYC).", "HSE06+SOC single point with band energies (22 atoms, 3×3×3 k-mesh, bands at 2 k-points): 2.5 min on 32 vCPUs (Intel Xeon).", "Together these used 2.9 vCPU-hours.", "Of these, the runs added for a hybrid functional used 13 vCPU-minutes.", "Of these, the runs added for HSE06 with spin–orbit coupling used 2.7 vCPU-hours."]}}